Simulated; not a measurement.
{"formula": "Ni4Cu", "space_group": "I4/m", "property": "Bader charges", "method": {"name": "r²SCAN, with Bader's analysis of the density", "program": "our DFT code", "known_error": "In our tests on over 100 crystals, our DFT code's and VASP's mean charges of an element differed by 0.01 e in the median, and by about 0.3 e at most, in perchlorates, where our DFT code's match a calculation with all the electrons."}, "notes": ["A Bader charge is not an oxidation state: in a salt it's usually smaller, and in an alloy it also counts how the atoms share the space.", "Our own script averages the atoms' charges, and gives any maximum of the density on a bond between two like atoms of a non-metal or metalloid to those atoms.", "Electrons between the atoms, as in an electride, count as an atom's unless the density has a maximum there.", "The remaining notes are on the crystal's structure and ground state.", "r²SCAN can give a metal moments that are too large, or that the real one lacks, and can choose the wrong order."], "values": {"mean_charges_e": {"Ni": -0.01, "Cu": 0.02}, "mean_basin_volumes_Å3": {"Ni": 10.7, "Cu": 10.5}}, "structure": {"cell": {"a": 5.523, "c": 3.501}, "sites": [["Ni", "8h", 0.1978, 0.4005, 0], ["Cu", "2a", 0, 0, 0]], "relaxed_in": "r²SCAN", "starting_structure": "a calculated one from the Alexandria database"}, "ground_state": {"method": "r²SCAN", "program": "our DFT code", "energy_above_hull_meV_per_atom": 35, "magnetic_order": "ferromagnetic"}, "run_times": {"this_property": ["Our DFT code, r²SCAN single point with Bader charges (5 atoms, 2,048 k-points, spin-polarised): 87 s on 4 vCPUs (AMD EPYC)."]}}